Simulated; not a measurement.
{"formula": "Cu2P8Se3I2", "space_group": "Pbcm", "property": "Bader charges", "method": {"name": "r²SCAN+rVV10, with Bader's analysis of the density", "program": "our DFT code", "known_error": "In our tests on over 100 crystals, our DFT code's and VASP's mean charges of an element differed by 0.01 e in the median, and by about 0.3 e at most, in perchlorates, where our DFT code's match a calculation with all the electrons."}, "notes": ["Sites are numbered by element in the order of the structure's list, and are given only where an element's atoms differ by 0.05 e or more.", "A Bader charge is not an oxidation state: in a salt it's usually smaller, and in an alloy it also counts how the atoms share the space.", "Our own script averages the atoms' charges, and gives any maximum of the density on a bond between two like atoms of a non-metal or metalloid to those atoms.", "The values leave out spin–orbit coupling.", "The remaining notes are on the crystal's structure and ground state.", "r²SCAN+rVV10 puts Cu's and Ag's filled d levels too high, so such a compound's gap is typically 0.6 to 1.1 eV too narrow, and can close."], "values": {"mean_charges_e": {"Cu": 0.36, "P": 0.09, "Se": -0.2, "I": -0.43}, "charges_of_unlike_sites_e": {"P1": 0.1, "P2": 0.17, "P3": -0.06, "P4": 0.16}, "mean_basin_volumes_Å3": {"Cu": 15.0, "P": 21.3, "Se": 32.1, "I": 43.6}}, "structure": {"cell": {"a": 9.112, "b": 12.362, "c": 13.79}, "sites": [["Cu", "4d", 0.0049, 0.1259, 0.25], ["Cu", "4d", 0.1935, 0.4183, 0.25], ["P", "8e", 0.0757, 0.1932, 0.108], ["P", "8e", 0.1856, 0.0689, 0.0191], ["P", "8e", 0.2362, 0.1676, 0.6126], ["P", "8e", 0.4523, 0.2448, 0.5798], ["Se", "4c", 0.9044, 0.25, 0], ["Se", "8e", 0.3986, 0.0786, 0.1065], ["I", "4d", 0.0998, 0.9233, 0.25], ["I", "4d", 0.281, 0.6173, 0.25]], "relaxed_in": "r²SCAN+rVV10", "starting_structure": "a calculated one from the Materials Project"}, "ground_state": {"method": "r²SCAN+rVV10", "program": "our DFT code", "energy_above_hull_meV_per_atom": 0, "magnetic_order": "none"}, "run_times": {"this_property": ["Our DFT code, r²SCAN+rVV10 single point with Bader charges (60 atoms, 24 k-points): 2.4 min on 16 vCPUs (Intel Xeon)."]}}